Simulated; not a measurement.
{"formula": "ScPtZn", "space_group": "Cmcm", "property": "surface energy and work function", "of": {"face": "(0 0 1)", "terminations": ["Zn, with ScPt at 1.31 Å beneath it as cut", "ScPt, with Zn at 1.31 Å beneath it as cut"]}, "method": {"name": "r²SCAN on a slab", "program": "dft", "known_error": "In our r²SCAN tests, work functions were 0.2 eV too low on average and up to 0.7 (37 faces of 16 crystals), and five elements' mean surface energies within 21% of measurement; compounds' are untested."}, "notes": ["The surface stress is rough: in our test on one face of a metal, it went from 0.8 to 1.9 N/m with the mesh and the thickness.", "The slab's two sides differ, so its energy and stress are their means, and any pair of numbers is in the order of the terminations.", "The slab is bare and stoichiometric. A learned potential (PET-OMat) chose its cut and starting positions, from which r²SCAN relaxed it, with its middle held. A reconstruction may have been missed, and no other thickness was tried.", "The values leave out spin–orbit coupling."], "caution": "The crystal's structure or ground state is in some doubt; see the notes after the results.", "values": {"mean_surface_energy_J_per_m2": 1.51, "work_function_eV": [4.09, 3.64], "mean_tensile_surface_stress_averaged_over_directions_N_per_m": 1.5, "outer_atoms_move_out_from_slab_middle_A": [{"Zn": -0.09}, {"Sc": -0.06, "Pt": -0.2}]}, "structure": {"cell": {"a": 4.232, "b": 9.251, "c": 5.241}, "sites": [["Sc", "4c", 0, 0.29, 0.25], ["Pt", "4c", 0, 0.599, 0.25], ["Zn", "4a", 0, 0, 0]], "relaxed_in": "r²SCAN", "starting_structure": "a calculated one from the Materials Project", "slab": {"atoms": 18, "thickness_A": 15.7, "surface_cell": {"a": 4.23, "b": 5.09, "gamma": 65.4}}}, "ground_state": {"method": "r²SCAN", "program": "dft", "energy_above_hull_meV_per_atom": 0, "magnetic_order": "none"}, "notes_on_the_results": {"notes": ["The cut breaks 15.3 Sc–Zn (2.99 to 3.16 Å), 10.2 Pt–Zn (2.65 Å), 10.2 Sc–Pt (2.81 Å), 10.2 Sc–Sc (3.45 Å) and 5.1 Zn–Zn (2.62 Å) bonds per nm², for the two new faces together.", "Another cut of this face gives 1.52 J/m².", "The remaining notes are on the crystal's structure and ground state.", "Learned potentials relaxed some other structures of this formula and put them higher, and DFT didn't calculate them, so one may still be lower."]}, "run_times": {"this_property": ["The learned potential PET-OMat, first guess at the structure, which DFT may not use (6 atoms): 9 s on 4 vCPUs (AMD EPYC).", "The learned potential PET-OMat, screening and relaxations of candidate slabs, 3 runs (at most 112 atoms): from 43 s (1 face) to 3.5 min (13 faces) on 16 vCPUs (AMD EPYC), summing to 5.1 min.", "r²SCAN relaxation in a fixed cell, 5 runs (cell with vacuum): from 19 s (18 atoms, 63 k-points, 4 steps) to 63 s (36 atoms, 36 k-points, 5 steps) on 16 vCPUs (AMD EPYC), summing to 3.4 min.", "r²SCAN single point, 10 runs: from 11 s (6 atoms, 2,079 k-points) to 43 s (18 atoms, 169 k-points, cell with vacuum) on 16 vCPUs (AMD EPYC), summing to 4.3 min.", "Together these used 3.4 vCPU-hours.", "These runs were for 5 cuts of its faces together."]}}